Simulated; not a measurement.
{"formula": "CaPaAsO2", "space_group": "I4mm", "property": "orbital make-up of the electronic states", "method": {"name": "r²SCAN, with Löwdin's projections of the states", "program": "our DFT code", "known_error": "In our tests on 61 crystals, our DFT code and VASP agreed within 0.05 eV on a centre and 1 point on a share nine times in ten, but another choice of orbitals often changes a share by 10 to 60% of itself, and typically moves a centre by 0.1 eV, or by 0.3 for an early metal's d and 0.7 for a metal's p."}, "notes": ["Our DFT code projects the states on free atoms' orbitals, made orthogonal by Löwdin's method, and our own script averages over energy, so counts and shares are approximate.", "A shell's centre is the mean energy of the middle 80% of its filled states, over all its element's atoms, and its marks are the means around their 10% and 90% points. Its count includes its share of the bonds, so a formally empty shell has one too.", "What a shell has below the lowest energy that is counted, as in the 2s bands of N, O and F, is left out, so its count can be short.", "Energies are from the valence-band top, and states are counted down to −12 eV, or −17 for As 4s. A shell may have gaps between its marks, so its centre is a mean and needn't be a level. Weight in a distant band can pull a mark far out, and the centre too.", "In reality the 5f states of Pa are much changed by spin–orbit coupling and by correlation, which are left out, so their figures are only a rough guide.", "The shares of the highest filled and the lowest empty state are means over any states that are degenerate with them. Those within 0.3 eV can differ, since a flatter band nearby can outweigh that state.", "The rest of the states lies in shells that aren't named, such as most elements' outer s, or in no orbital, as between the atoms. Most metals' empty p shells aren't projected on, so their neighbours' counts and shares take in part of that weight.", "The empty d shell of Ca is projected on for the shares, and not for the counts.", "The d shells of Ca and Pa are wide enough to take in part of the neighbours' states, so their weight in the filled states can be too high.", "The remaining notes are on the crystal's structure and ground state.", "Few compounds of Pa have been made, so a missing competing phase is likelier than usual.", "The ground state's two gaps alone don't show whether spin–orbit coupling has inverted the bands.", "Where empty 5f levels set the gap, that in r²SCAN can be far narrower than a hybrid functional's, and we haven't tested it against measurement.", "With spin–orbit coupling a gap in r²SCAN is usually too narrow, unless the bands are inverted, so it needn't be nearer the real one than the gap without."], "structure": {"cell": {"a": 3.8, "c": 12.187}, "sites": [["Ca", "2a", 0, 0, 0], ["Pa", "2a", 0, 0, 0.2984], ["As", "2a", 0, 0, 0.6604], ["O", "4b", 0, 0.5, 0.3882]], "relaxed_in": "r²SCAN", "starting_structure": "a calculated one from the Alexandria database"}, "values": {"filled_shells": {"Pa 6d": {"electrons_per_atom": 2.0, "centre_eV": -4.91, "lower_mark_eV": -8.7, "upper_mark_eV": -1.3}, "Pa 5f": {"electrons_per_atom": 1.6, "centre_eV": -2.93, "lower_mark_eV": -5.9, "upper_mark_eV": -0.5}, "As 4s": {"electrons_per_atom": 1.6, "centre_eV": -9.91, "lower_mark_eV": -10.3, "upper_mark_eV": -8.3}, "As 4p": {"electrons_per_atom": 4.0, "centre_eV": -1.67, "lower_mark_eV": -3.1, "upper_mark_eV": -0.6}, "O 2p": {"electrons_per_atom": 4.7, "centre_eV": -5.04, "lower_mark_eV": -6.2, "upper_mark_eV": -3.6}}, "shares_within_0.3_eV_of_the_valence_band_top_percent": {"As 4p": 54, "Pa 5f": 29, "Pa 6d": 7, "O 2p": 4, "Ca 3d": 3, "the rest": 2}, "shares_within_0.3_eV_of_the_conduction_band_bottom_percent": {"Pa 5f": 80, "Pa 6d": 11, "As 4p": 3, "Ca 3d": 2, "O 2p": 1, "the rest": 3}, "shares_of_the_highest_filled_state_percent": {"As 4p": 55, "Pa 5f": 28, "Pa 6d": 6, "O 2p": 5, "Ca 3d": 3, "the rest": 2}, "shares_of_the_lowest_empty_state_percent": {"Pa 5f": 77, "Pa 6d": 18, "Ca 3d": 3, "O 2p": 1, "the rest": 1}}, "ground_state": {"method": "r²SCAN", "program": "our DFT code", "energy_above_hull_meV_per_atom": 35, "magnetic_order": "none"}, "run_times": {"this_property": ["Our DFT code, r²SCAN single point with density of states, 2 runs (5 atoms, 8×8×8 k-mesh, 15×15×15 k-mesh for the density of states): 49 to 54 s each on 4 vCPUs (Intel Xeon).", "Of these, the runs added for the analysis of the shells (methods run: r²SCAN) used 3.6 vCPU-minutes.", "Of these, the runs added for the analysis of the band edges (methods run: r²SCAN) used 3.3 vCPU-minutes.", "A calculation may also rest on runs that weren't added for it."]}}